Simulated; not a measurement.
{"formula": "Ba2SnS3F2", "space_group": "Pnma", "property": "surface energy and band edges", "of": {"face": "(1 1 1)", "termination": "2 S, with half a plane of Sn at 0.52 Å, half a plane of S at 0.98 Å and Sn at 1.33 Å beneath it as cut"}, "method": {"name": "r²SCAN on a slab, with HSE06 for the band edges that are marked so", "program": "dft", "known_error": "In our tests on ten faces, ionisation energies were on average 0.4 eV off in HSE06 and 0.8 in r²SCAN, and up to 1.1 and 1.7 too low (MgO), and seven faces' affinities 0.3 and 0.4 eV off on average, and up to 0.9 and 1.2; the surface energy is untested."}, "notes": ["The band edges are the crystal's own, and leave out the face's states in the gap.", "The cut isn't flat, but goes round some atoms.", "The cut breaks 9.0 Ba–S (3.31 to 3.37 Å), 4.5 Ba–F (2.67 to 2.68 Å) and 1.1 Sn–S (2.48 Å) bonds per nm², for the two new faces together.", "The slab is bare and stoichiometric. A learned potential (PET-OMat) chose its cut and starting positions, from which r²SCAN relaxed it, with its middle held. A reconstruction may have been missed.", "The values leave out spin–orbit coupling.", "The remaining notes are on the crystal's structure and ground state.", "The gap in r²SCAN is typically 20 to 30% too narrow, by our tests."], "values": {"surface_energy_J_per_m2": 0.51, "ionisation_energy_eV": 6.43, "electron_affinity_eV": 3.64, "ionisation_energy_hse06_eV": 6.85, "electron_affinity_hse06_eV": 3.39, "gap_at_face_eV": 1.58, "filled_surface_states_above_valence_top_eV": 0.84, "empty_surface_states_below_conduction_bottom_eV": 0.37, "tensile_surface_stress_averaged_over_directions_N_per_m": 0.4, "outer_atoms_move_out_from_slab_middle_A": {"S": {"least": -0.14, "greatest": 0.1}}}, "structure": {"cell": {"a": 6.255, "b": 19.333, "c": 6.361}, "sites": [["Ba", "8d", 0.247, 0.076, -0.0025], ["Sn", "4c", 0.3431, 0.25, 0.5838], ["S", "4c", 0.2368, 0.25, 0.9584], ["S", "8d", 0.2568, 0.6373, -0.0159], ["F", "8d", 0.0009, 0.4993, 0.2528]], "relaxed_in": "r²SCAN", "starting_structure": "a measured one from the Crystallography Open Database", "slab": {"atoms": 160, "thickness_A": 21.7, "surface_cell": {"a": 8.92, "b": 20.32, "gamma": 77.5}}}, "ground_state": {"method": "r²SCAN", "program": "dft", "energy_above_hull_meV_per_atom": 0, "magnetic_order": "none"}, "notes_on_the_results": {"notes": ["Another cut of this face gives 0.48 J/m²."]}, "run_times": {"this_property": ["The learned potential PET-OMat, first guess at the structure, which DFT may not use (32 atoms): 8 s on 4 vCPUs (AMD EPYC).", "The learned potential PET-OMat, screening and relaxations of candidate slabs, 3 runs (at most 128 atoms): from 93 s (1 face) to 7.3 min (13 faces) on 16 vCPUs (AMD EPYC), summing to 12 min.", "r²SCAN relaxation in a fixed cell, 8 runs (cell with vacuum): from 27 s (64 atoms, 3 k-points, 5 steps) to 3.4 min (160 atoms, 2 k-points, 8 steps) on 16 vCPUs (AMD EPYC), summing to 9.6 min.", "r²SCAN single point, 12 runs (cell with vacuum): from 18 s (64 atoms, 2 k-points) to 2.3 min (160 atoms, 3 k-points) on 16 vCPUs (AMD EPYC), summing to 11 min.", "r²SCAN single point, 3 runs (32 atoms): from 20 s (16 k-points) to 42 s (32 k-points) on 4 vCPUs (AMD EPYC), summing to 84 s.", "r²SCAN single point with band energies, 4 runs (cell with vacuum): from 99 s (96 atoms, 4 k-points, bands at 10 k-points) to 6.5 min (160 atoms, 3 k-points, bands at 11 k-points) on 16 vCPUs (AMD EPYC), summing to 15 min.", "r²SCAN single point with band energies (32 atoms, 12 k-points, bands at 1 k-point): 22 s on 4 vCPUs (AMD EPYC).", "HSE06 single point with band energies (32 atoms, 12 k-points, bands at 2 k-points): 28 s on 32 vCPUs (AMD EPYC).", "HSE06 single point, 4 runs (2 k-points, cell with vacuum): from 79 s (64 atoms) to 6.0 min (96 atoms) on 16 vCPUs, summing to 14 min.", "Together these used 17 vCPU-hours.", "These runs were for 4 cuts of its faces together."]}}